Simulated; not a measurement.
{"formula": "BaAgScSe3", "space_group": "P2_1/m", "property": "point defect", "of": {"defect": "Sr on Ag's site"}, "method": {"name": "r²SCAN+rVV10 supercell at one k-point, searched from several starting structures in PBEsol, corrected for its size, and set against HSE06's band edges", "program": "VASP 6.6.1, with our DFT code for the band edges and the permittivity, and pydefect 0.10.1 for the correction"}, "notes": ["Charges from +1 to −1 were calculated, in a supercell of 48 atoms whose images lie 10.5 Å apart. There, at one mean-value k-point, away from Γ, VASP relaxed eleven defect structures with PBEsol, and then, with r²SCAN+rVV10, the best at each charge that the defect held. A relaxation stops, often at its first step in the second functional, once it is predicted to gain under 4 meV more in the first or 8 meV in the second, and that gain is counted. One that runs out of steps may have up to 50 meV left. The size correction (after Kumagai and Oba) uses a static permittivity of 13.0 to 18.9 by axis.", "Only the nearest neighbours are listed, so longer bonds may be left out.", "The remaining notes are on the crystal's structure and ground state.", "r²SCAN+rVV10 puts Cu's and Ag's filled d levels too high, so such a compound's gap is typically 0.6 to 1.1 eV too narrow, and can close."], "caution": "Some of these results are doubtful; see the notes after them.", "values": {"host_band_gap_eV": 1.41, "stable_charges": [1, 0], "transition_levels": [{"charges": "+1/0", "above_valence_band_eV": 1.39, "below_conduction_band_eV": 0.03, "kind": "shallow donor"}], "formation_energy_with_fermi_level_at_valence_band_top_eV": {"+1": 2.1, "0": 3.49}, "formation_energy_with_fermi_level_in_mid_gap_eV": 2.81, "growth_for_these_energies": {"favours_the_defect": "most", "chemical_potentials_from_elements_at_0_K_eV": {"Sr": -4.29, "Ag": 0.0}, "in_equilibrium_with": ["elemental Ag", "solid BaSc₂Se₄ (structure by analogy)", "solid BaSe from the Materials Project", "solid SrSe from the Materials Project"]}}, "structure": {"cell": {"a": 8.223, "b": 4.133, "c": 9.457, "beta": 107.6}, "sites": [["Ag", "2e", 0.0871, 0.25, 0.0933], ["Ba", "2e", 0.2249, 0.25, 0.7607], ["Sc", "2e", 0.6813, 0.25, 0.6533], ["Se", "2e", 0.1038, 0.25, 0.3732], ["Se", "2e", 0.544, 0.25, 0.3568], ["Se", "2e", 0.7278, 0.25, 0.9533]], "relaxed_in": "r²SCAN+rVV10", "starting_structure": "a calculated one from the Alexandria database"}, "ground_state": {"method": "r²SCAN+rVV10", "program": "our DFT code", "energy_above_hull_meV_per_atom": 0, "magnetic_order": "none"}, "notes_on_the_results": {"notes": ["Aligned by the mean electrostatic potential, HSE06's valence-band top lies 0.29 eV below r²SCAN+rVV10's, and its conduction-band bottom 0.25 eV above r²SCAN+rVV10's, whose gap is 0.87 eV with the supercell's settings. Unless it is said below, a deep level stays put while those edges move, so its depth changes by that edge's shift.", "The level (+1/0) is shallow: no deeper state of its electron was found by a search that began in PBEsol, and a hydrogen-like model with a calculated band mass of 0.52 free-electron masses binds it by roughly 0.026 eV.", "At a charge of +1, it has 5 Se at 2.87 to 3.44 Å and 3 Ag at 3.06 to 3.48 Å, where Ag had 4 Se at 2.61 to 2.85 Å and 2 Ag at 2.81 Å, and lies 0.8 Å off the site, and one Ag atom has moved 1.6 Å off its site.", "At a charge of −1 the extra electrons spread widely from each of the search's usual starting structures that settled in PBEsol, whose conduction band lies too low. So four distorted starting structures were relaxed again at a k-point where that band lies 0.34 eV higher. None gave a settled structure with those electrons localised in the gap. A DX centre isn't ruled out.", "Another form of this crystal is 4 meV per atom lower, so this one may be unstable to a distortion that this supercell can't hold."], "on_the_method": {"known_error": "Twenty donors' levels were 0.15 eV from measured ones on average, but the seven deeper than 0.1 eV were 0.4 off and the worst 1.4; formation energies were 0.5 eV off for Schottky and Frenkel pairs, nearly all in halides, and a like calculation of neutral oxygen vacancies was 0.8 eV off."}}, "run_times": {"this_property": ["Our DFT code, r²SCAN single point, 2 runs (12 atoms): 12 s (36 k-points) and 22 s (120 k-points) on 4 vCPUs (AMD EPYC).", "Our DFT code, r²SCAN single point with band energies (12 atoms, 80 k-points, bands at 141 k-points): 20 s on 16 vCPUs (AMD EPYC).", "Our DFT code, r²SCAN single point with band energies (12 atoms, 80 k-points, bands at 21 k-points): 25 s on 4 vCPUs (AMD EPYC).", "Our DFT code, HSE06 single point with band energies (12 atoms, 48 k-points, bands at 1 k-point): 3.1 min on 16 vCPUs (AMD EPYC).", "Our DFT code, r²SCAN single point with band energies (12 atoms, 70 k-points, bands at 4 k-points): 17 s on 4 vCPUs (AMD EPYC).", "Our DFT code, r²SCAN DFPT Γ-point phonons, permittivity and Born charges with their ground state (12 atoms, 80 k-points, further k-points of its own for the field's response): 2.4 min on 16 vCPUs (AMD EPYC).", "pydefect, finite-size charge corrections, 9 runs: 2 s each on 4 vCPUs (AMD EPYC), summing to 18 s.", "Its runs, timed or not, include those on the perfect crystal, and any on an element, but not those behind its hull of competing phases."]}}